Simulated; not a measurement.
{"formula": "NbRhGe", "space_group": "F-43m", "property": "elastic stiffness", "method": {"name": "r²SCAN, from the stresses under strains of about 1% with the atoms relaxed, at 0 K", "program": "dft", "known_error": "In our tests of r²SCAN on semiconductors and insulators without moments, the bulk modulus was typically 6% from the measured one (167 crystals), and the shear modulus 4%, mostly too high (57)."}, "notes": ["The constants are the independent ones, in Voigt's notation.", "The first three moduli are a polycrystal's, as Hill's means of Reuss's and Voigt's bounds, and they give the sound speeds and the Debye temperature. The hydrostatic bulk modulus is a single crystal's, in the limit of zero pressure. The minimum conductivity is Cahill's estimate of what vibrations alone would carry in the same solid fully disordered, at high temperature, and isn't the crystal's.", "An elastically stable crystal can still have unstable vibrations.", "The remaining notes are on the crystal's structure and ground state.", "In an intermetallic compound, boride, carbide or silicide of a transition metal, the gap in r²SCAN can be too wide as well as too narrow."], "caution": "The crystal's structure or ground state is in some doubt; see the notes after the results.", "values": {"bulk_modulus_GPa": 190, "shear_modulus_GPa": 77.0, "young_modulus_GPa": 204, "poisson_ratio": 0.32, "elastically_stable": true, "elastic_constants_GPa": {"C11": 265, "C12": 152, "C44": 94.7}, "density_g_per_cm3": 8.51, "hydrostatic_bulk_modulus_GPa": 190, "bulk_modulus_bounds_GPa": [190, 190], "shear_modulus_bounds_GPa": [74.6, 79.4], "universal_anisotropy_index": 0.32, "bulk_over_shear_modulus": 2.46, "young_moduli_along_x_y_z_GPa": [154, 154, 154], "linear_compressibilities_along_x_y_z_per_TPa": [1.76, 1.76, 1.76], "longitudinal_sound_speed_km_per_s": 5.86, "transverse_sound_speed_km_per_s": 3.01, "mean_sound_speed_km_per_s": 3.37, "debye_temperature_K": 387, "minimum_lattice_thermal_conductivity_W_per_m_K": 0.98}, "structure": {"cell": {"a": 5.94}, "sites": [["Nb", "4a", 0, 0, 0], ["Rh", "4c", 0.25, 0.25, 0.25], ["Ge", "4b", 0.5, 0.5, 0.5]], "relaxed_in": "r²SCAN", "starting_structure": "a guess, made by putting other elements into a known structure and scaling its cell"}, "ground_state": {"method": "r²SCAN", "program": "dft", "energy_above_hull_meV_per_atom": 7, "magnetic_order": "none"}, "notes_on_the_results": {"notes": ["The remaining notes are on the crystal's structure and ground state.", "The crystal lies 7 meV per atom above another structure of this formula, one from the Materials Project in space group Pnma."]}, "run_times": {"this_property": ["r²SCAN relaxation in a fixed cell for the elastic constants, 2 runs (3 atoms, 7×7×7 k-mesh, 4 steps): 11 to 12 s each on 4 vCPUs (AMD EPYC)."]}}